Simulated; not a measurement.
{"formula": "LaIrGe", "space_group": "Pnma", "property": "relaxed structure and formation energy", "method": {"name": "r²SCAN", "program": "dft", "known_error": "On alloys and other crystals with few anions or none in our tests, it missed measured formation enthalpies by 0.05 eV per atom and volumes by 1.5% on average. Its competing phases and elements may have used any of our builds. Put on one zero, their energies agreed within 0.13 meV per atom in nine of ten, but about one magnetic run in fifty ended in another state."}, "notes": ["A learned potential took the relaxation's first steps, and DFT finished it. No distortion of lower symmetry was looked for, except any that an order of spins or orbitals brings, so the crystal may be unstable against one.", "The values with spin–orbit coupling rest on a further run, with no atom moved. All the others leave it out.", "The hull is built from a list of measured and predicted phases of these elements, in the same method. Most of those were relaxed by a learned potential and then loosely by DFT, which in a few left the potential's cell as it was.", "In our tests the cohesive energies of 22 transition metals missed by 0.4 eV per atom on average, and a compound carries its elements' errors in proportion.", "The states at the Fermi level are averaged over about 0.1 eV.", "The formation energy is relative to double hcp La, fcc Ir and diamond Ge."], "caution": "Some of these results are doubtful; see the notes after them.", "structure": {"cell": {"a": 7.363, "b": 4.55, "c": 7.445}, "sites": [["La", "4c", 0.0245, 0.25, 0.1905], ["Ir", "4c", 0.3045, 0.25, 0.9051], ["Ge", "4c", 0.1702, 0.25, 0.5835]], "relaxed_in": "r²SCAN", "before_relaxation": {"source": "a calculated one from the Alexandria database", "space_group": "Pnma", "cell": {"a": 7.348, "b": 4.551, "c": 7.551}, "sites": [["La", "4c", 0.0233, 0.25, 0.1926], ["Ir", "4c", 0.3006, 0.25, 0.9054], ["Ge", "4c", 0.1706, 0.25, 0.582]]}}, "values": {"formation_energy_eV_per_atom": -0.887, "energy_above_hull_meV_per_atom": 56, "cohesive_energy_eV_per_atom": 5.87, "band_gap_eV": 0.0, "states_at_fermi_level_per_eV_per_atom": 0.53, "unenhanced_sommerfeld_coefficient_mJ_per_K2_per_mol_of_atoms": 1.26, "density_g_per_cm3": 10.75, "volume_Å3_per_atom": 20.78, "magnetic_order": "none", "formation_energy_with_spin_orbit_eV_per_atom": -0.88, "band_gap_with_spin_orbit_eV": 0.0, "states_at_fermi_level_with_spin_orbit_per_eV_per_atom": 0.53, "dimensions_of_bonding": 3, "is_polar": false, "nearest_neighbours_Å": {"Ir–Ge": 2.59, "La–Ir": 2.96}, "neighbours": {"La": "6 Ir at 2.96 to 3.42 Å, 6 Ge at 3.12 to 3.31 Å and 4 La (2 at 3.65 and 2 at 3.79 Å)", "Ir": "4 Ge (1 at 2.59, 2 at 2.64 and 1 at 2.69 Å) and 6 La at 2.96 to 3.42 Å", "Ge": "4 Ir (1 at 2.59, 2 at 2.64 and 1 at 2.69 Å) and 6 La at 3.12 to 3.31 Å"}, "shortest_distances_of_other_pairs_Å": {"Ge–Ge": 3.61, "Ir–Ir": 3.93}, "lowest_mixture_of_other_formulas": [{"formula": "La4Ir4Ge3", "space_group": "C2/c", "share_of_atoms": 0.407, "formation_energy_eV_per_atom": -0.927, "structure_is_by_analogy": true}, {"formula": "La3Ir4Ge4", "space_group": "Immm", "share_of_atoms": 0.407, "formation_energy_eV_per_atom": -0.922, "structure_is_by_analogy": true}, {"formula": "La2IrGe2", "space_group": "C2/m", "share_of_atoms": 0.185, "formation_energy_eV_per_atom": -0.95, "structure_is_from": "Alexandria"}], "energy_above_that_mixture_meV_per_atom": 42}, "measured": ["Measured on GeIrLa (tI12 (LaPtSi), I41md): band gap 0 eV (a metal, no gap)."], "notes_on_the_results": {"notes": ["The crystal lies 56 meV per atom above another structure of this formula, one built by analogy with a form of LaIrSi, in space group P2_13. That structure has a formation energy of −0.943 eV per atom and 23.0 Å³ per atom, and is listed with 12 atoms in its primitive cell. On its own mesh of k-points, that structure's gap is zero in r²SCAN.", "Another structure of this formula, one from the Materials Project in space group I4_1md, lies 50 meV per atom below the crystal.", "No lower state came from starting with parallel or opposed spins."]}, "run_times": {"relaxation_and_ground_state": ["The learned potential PET-MAD, first guess at the structure, which DFT may not use (12 atoms): 12 s on 4 vCPUs (Intel Xeon).", "r²SCAN single point, 8 runs (12 atoms): from 12 s (45 k-points, spin-polarised) to 42 s (128 k-points, spin-polarised, light settings) on 4 vCPUs (Intel Xeon), summing to 3.4 min.", "r²SCAN single point, 3 runs (spin-polarised, light settings): from 10 s (12 atoms, 128 k-points) to 33 s (24 atoms, 4×4×4 k-mesh) on 16 vCPUs (Intel Xeon), summing to 70 s.", "r²SCAN relaxation (12 atoms, 160 k-points, 6 steps): 8 s on 16 vCPUs (AMD EPYC).", "r²SCAN single point with band energies (12 atoms, 180 k-points, bands at 190 k-points): 12 s on 16 vCPUs (Intel Xeon).", "r²SCAN single point with density of states (12 atoms, 108 k-points, 864-point k-mesh for the density of states): 19 s on 16 vCPUs (Intel Xeon).", "r²SCAN+SOC single point with density of states (12 atoms, 108 k-points, 864-point k-mesh for the density of states): 39 s on 16 vCPUs (Intel Xeon).", "Together these used 54 vCPU-minutes."]}}